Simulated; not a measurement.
{"formula": "ZrNiPtAl", "space_group": "F-43m", "property": "plasma frequency and Fermi velocity", "method": {"name": "r²SCAN", "program": "The DFT code and BoltzTraP2 26.3.1", "known_error": "In our tests on 28 metals, its plasma frequencies missed the measured ones by 13% in the median and were mostly too high, most of all in the magnets Fe and FeSn, at 1.7 and 2.6 times the measured."}, "notes": ["BoltzTraP2 interpolated the bands from 120 irreducible k-points. The sums over the Fermi surface are at 300 K, without spin–orbit coupling. The plasma frequency is Drude's, unscreened. All electrons are taken to have one mean free path λ, which isn't calculated. Correlations that make electrons heavier are left out."], "structure": {"cell": {"a": 6.287}, "sites": [["Zr", "4a", 0, 0, 0], ["Ni", "4c", 0.25, 0.25, 0.25], ["Pt", "4d", 0.75, 0.75, 0.75], ["Al", "4b", 0.5, 0.5, 0.5]], "relaxed_in": "r²SCAN", "starting_structure": "a calculated one from the Open Quantum Materials Database"}, "values": {"plasma_frequency_eV": 4.65, "rms_fermi_velocity_1e5_m_per_s": 4.42, "resistivity_times_mean_free_path_1e-16_ohm_m2": 10.3}, "ground_state": {"method": "r²SCAN", "program": "dft", "energy_above_hull_meV_per_atom": 102, "magnetic_order": "none"}, "notes_on_the_results": {"notes": ["On their own k-mesh, these sums have 0.66 states per eV and atom at the Fermi level."]}, "run_times": {"this_property": ["r²SCAN single point with band energies, 3 runs (4 atoms, 9×9×9 k-mesh): from 7 s (bands at 56 k-points) to 19 s (bands at 320 k-points) on 4 vCPUs (Intel Xeon), summing to 40 s.", "BoltzTraP2, band interpolation and Boltzmann transport, 2 runs (4 atoms, 3 bands): 5 s (56 irreducible k-points) and 5 s (120 irreducible k-points) on 4 vCPUs (AMD EPYC).", "Together these used 3.3 vCPU-minutes."]}}